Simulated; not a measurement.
{"formula": "CaSnO3", "space_group": "R-3", "property": "spin–orbit splittings at the band edges", "method": {"name": "r²SCAN with spin–orbit coupling", "program": "dft", "known_error": "In our tests on 11 semiconductors with no atom heavier than tellurium, r²SCAN's split-off energies were typically 5% under the measured ones (in Carrier and Wei, arXiv:cond-mat/0403409), while its gaps are usually too narrow, and its spin splittings have had only one test against measurement (Sakano et al., arXiv:1205.3005)."}, "notes": ["The bands, and so the gap, were made self-consistent with spin–orbit coupling, with no atom moved.", "The crystal has an inversion, which with time reversal keeps every level twofold, so no band's spins are split.", "Coordinates of k are in the reciprocal axes of the conventional cell.", "The remaining notes are on the crystal's structure and ground state.", "A real form can lie above another if it is made at high pressure or temperature. DFT can also misrank two forms, as r²SCAN puts rutile above anatase, and hcp Co above bcc.", "The gap in r²SCAN is typically 20 to 30% too narrow, by our tests."], "structure": {"cell": {"a": 5.502, "c": 15.302}, "sites": [["Ca", "6c", 0, 0, 0.1376], ["Sn", "6c", 0, 0, 0.3456], ["O", "18f", 0.0196, 0.3885, 0.924]], "relaxed_in": "r²SCAN", "starting_structure": "a measured one from the Crystallography Open Database"}, "values": {"r²SCAN_gap_without_the_coupling_eV": 3.79, "r²SCAN_gap_with_the_coupling_eV": 3.79, "valence_top_at": "near k = (0.08, 0.28, 0.57)", "conduction_bottom_at": "Γ", "valence_spin_splitting_meV": 0, "valence_spin_splitting_coefficient_α_eV_Å": 0, "conduction_spin_splitting_meV": 0, "conduction_spin_splitting_coefficient_α_eV_Å": 0}, "measured": ["Measured: band gap 4.4 eV (powder, optical absorption)."], "ground_state": {"method": "r²SCAN", "program": "dft", "energy_above_hull_meV_per_atom": 13, "magnetic_order": "none"}, "notes_on_the_results": {"notes": ["Without the coupling, neither edge is a threefold level that lies clear of the other bands, so no split-off energy is given.", "The remaining notes are on the crystal's structure and ground state.", "The crystal lies 13 meV per atom above another structure of this formula, a measured one (COD 9015404) in space group Pnma."]}, "run_times": {"this_property": ["r²SCAN+SOC single point with band energies (10 atoms, 4×4×4 k-mesh, with a search for the band edges): 65 s on 16 vCPUs (AMD EPYC)."]}}